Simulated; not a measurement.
{"formula": "CaCuPtO4", "space_group": "Imma", "property": "orbital make-up of the electronic states", "method": {"name": "r²SCAN+U (U = 3 eV on Cu), with Löwdin's projections of the states", "program": "our DFT code", "known_error": "In our tests on eleven compounds of Cr to Ni, VASP's U, which acts on other orbitals than our DFT code's, gave the d states 1 to 9 points more of the valence edge, in one made the lowest empty state another band's, and moved the d states' centre up by up to 0.4 eV and the anion's p down by up to 0.6 in the five where those were compared, while another choice of orbitals often changes a share by 10 to 60% of itself."}, "notes": ["Our DFT code projects the states on free atoms' orbitals, made orthogonal by Löwdin's method, and our own script averages over energy, so counts and shares are approximate.", "A shell's centre is the mean energy of the middle 80% of its filled states, over all its element's atoms, and its marks are the means around their 10% and 90% points. Its count includes its share of the bonds, so a formally empty shell has one too.", "What a shell has below the lowest energy that is counted, as in the 2s bands of N, O and F, is left out, so its count can be short.", "Energies are from the valence-band top, and states are counted down to −12 eV. A shell may have gaps between its marks, so its centre is a mean and needn't be a level. Weight in a distant band can pull a mark far out, and the centre too.", "The U lowers the filled states of the shell that it acts on and raises the empty ones, so these figures depend on its size.", "The shares of the highest filled and the lowest empty state are means over any states that are degenerate with them. Those within 0.3 eV can differ, since a flatter band nearby can outweigh that state.", "The rest of the states lies in shells that aren't named, such as most elements' outer s, or in no orbital, as between the atoms. Most metals' empty p shells aren't projected on, so their neighbours' counts and shares take in part of that weight.", "The empty d shell of Ca is projected on for the shares, and not for the counts.", "The d shell of Ca is wide enough to take in part of the neighbours' states, so its weight in the filled states can be too high.", "These states are calculated without spin–orbit coupling, which would split Pt 5d.", "The remaining notes are on the crystal's structure and ground state.", "In our tests on ten oxides and oxychlorides of divalent Cu, the gap in r²SCAN with a U missed measured ones by 0.4 eV on average, and was from 1.0 too narrow to 0.4 too wide.", "r²SCAN+U can choose the wrong magnetic order, or give one to a crystal that really has none.", "Where Cu is beyond divalent, the gap and the moments can be false: r²SCAN with a U gave both to LaCuO₃, whose films are paramagnetic metals (Wang et al., arXiv:2504.07369, 2025)."], "caution": "The crystal's structure or ground state is in some doubt; see the notes after the results.", "structure": {"cell": {"a": 5.949, "b": 6.248, "c": 9.541}, "sites": [["Ca", "4e", 0, 0.25, 0.6545], ["Cu", "4c", 0.25, 0.25, 0.25], ["Pt", "4a", 0, 0, 0], ["O", "8h", 0, 0.0407, 0.2111], ["O", "8i", 0.215, 0.25, 0.9914]], "relaxed_in": "r²SCAN+U (U = 3 eV on Cu)", "starting_structure": "a calculated one from the Alexandria database"}, "values": {"filled_shells": {"Cu 3d": {"electrons_per_atom": 9.2, "centre_eV": -3.59, "lower_mark_eV": -5.7, "upper_mark_eV": -1.8}, "Pt 5d": {"electrons_per_atom": 7.6, "centre_eV": -3.72, "lower_mark_eV": -6.6, "upper_mark_eV": -0.6}, "O 2p": {"electrons_per_atom": 5.1, "centre_eV": -3.55, "lower_mark_eV": -6.3, "upper_mark_eV": -0.9}}, "shares_within_0.3_eV_of_the_valence_band_top_percent": {"O 2p": 54, "Pt 5d": 35, "Cu 3d": 6, "Ca 3d": 2, "the rest": 3}, "shares_within_0.3_eV_of_the_conduction_band_bottom_percent": {"Cu 3d": 59, "O 2p": 28, "Pt 5d": 4, "Ca 3d": 2, "the rest": 6}, "shares_of_the_highest_filled_state_percent": {"O 2p": 56, "Pt 5d": 38, "Cu 3d": 3, "the rest": 3}, "shares_of_the_lowest_empty_state_percent": {"Cu 3d": 61, "O 2p": 24, "Pt 5d": 5, "Ca 3d": 2, "the rest": 9}}, "ground_state": {"method": "r²SCAN+U", "program": "our DFT code", "energy_above_hull_meV_per_atom": 75, "magnetic_order": "antiferromagnetic"}, "notes_on_the_results": {"notes": ["The remaining notes are on the crystal's structure and ground state.", "The electrons with a U may settle in several states, and this is the lowest that a search found in this cell."]}, "run_times": {"this_property": ["Our DFT code, r²SCAN+U single point with density of states, 2 runs (28 atoms, 48 k-points, 567-point k-mesh for the density of states, spin-polarised): 3.0 to 3.2 min each on 16 vCPUs (AMD EPYC).", "Of these, the runs added for the analysis of the shells (methods run: r²SCAN+U) used 51 vCPU-minutes.", "Of these, the runs added for the analysis of the band edges (methods run: r²SCAN+U) used 47 vCPU-minutes.", "A calculation may also rest on runs that weren't added for it."]}}